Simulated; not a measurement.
{"formula": "Y4Pd2Ga5", "space_group": "P2/m", "property": "relaxed structure and formation energy", "method": {"name": "r²SCAN", "program": "dft", "known_error": "On alloys and other crystals with few anions or none in our tests, it missed measured formation enthalpies by 0.05 eV per atom and volumes by 1.5% on average. Its competing phases and elements may have used any of our builds. Put on one zero, their energies agreed within 0.13 meV per atom in nine of ten, but about one magnetic run in fifty ended in another state."}, "notes": ["The hull is built from a list of measured and predicted phases of these elements, in the same method. Most of those were relaxed by a learned potential and then loosely by DFT, which in a few left the potential's cell as it was.", "In our tests the cohesive energies of 22 transition metals missed by 0.4 eV per atom on average, and a compound carries its elements' errors in proportion.", "The states at the Fermi level are averaged over about 0.1 eV.", "A label such as Y1 counts that element's sites, in the structure's order.", "The formation energy is relative to hcp Y (ferromagnetic in r²SCAN, unlike the real metal; the moments lower that metal by about 40 meV per Y atom), fcc Pd (ferromagnetic in r²SCAN, unlike the real metal; the moments lower that metal by about 10 meV per Pd atom) and α-Ga.", "Our list of phases has no other structure of this formula, so none was compared."], "structure": {"cell": {"a": 7.098, "b": 3.584, "c": 9.186, "beta": 94.41}, "sites": [["Y", "2m", 0.2452, 0, 0.5615], ["Y", "2m", 0.3216, 0, 0.1234], ["Pd", "2n", 0.4293, 0.5, 0.3564], ["Ga", "1b", 0, 0.5, 0], ["Ga", "2n", 0.0529, 0.5, 0.2991], ["Ga", "2n", 0.3067, 0.5, 0.8407]], "relaxed_in": "r²SCAN", "before_relaxation": {"source": "a guess, made by putting other elements into a known structure and scaling its cell", "space_group": "P2/m", "cell": {"a": 7.581, "b": 3.325, "c": 9.369, "beta": 94.61}, "sites": [["Y", "2m", 0.2832, 0, 0.5683], ["Y", "2m", 0.3076, 0, 0.1455], ["Pd", "2n", 0.4214, 0.5, 0.3624], ["Ga", "1b", 0, 0.5, 0], ["Ga", "2n", 0.0396, 0.5, 0.3317], ["Ga", "2n", 0.3454, 0.5, 0.8613]]}}, "values": {"formation_energy_eV_per_atom": -0.708, "energy_above_hull_meV_per_atom": 157, "cohesive_energy_eV_per_atom": 4.24, "band_gap_eV": 0.0, "states_at_fermi_level_per_eV_per_atom": 0.53, "unenhanced_sommerfeld_coefficient_mJ_per_K2_per_mol_of_atoms": 1.24, "density_g_per_cm3": 6.53, "volume_Å3_per_atom": 21.18, "magnetic_order": "none", "dimensions_of_bonding": 3, "is_polar": false, "nearest_neighbours_Å": {"Pd–Ga": 2.68, "Ga–Ga": 2.71, "Y–Pd": 2.85}, "neighbours": {"Y1": "4 Pd (2 at 2.97 and 2 at 2.98 Å), 6 Ga (2 at 3.12, 2 at 3.13 and 2 at 3.22 Å) and 3 Y at 3.58 Å", "Y2": "2 Pd at 2.85 Å, 8 Ga (2 at 3.05, 4 at 3.15 and 2 at 3.19 Å) and 3 Y (1 at 3.53 and 2 at 3.58 Å)", "Pd": "2 Ga at 2.68 and 2.70 Å, 1 Pd at 2.75 Å and 6 Y (2 at 2.85, 2 at 2.97 and 2 at 2.98 Å)", "Ga1": "4 Ga (2 at 2.71 and 2 at 2.74 Å) and 4 Y at 3.05 Å", "Ga2": "1 Pd at 2.68 Å, 2 Ga at 2.74 and 2.77 Å and 6 Y (2 at 3.12, 2 at 3.15 and 2 at 3.22 Å)", "Ga3": "1 Pd at 2.70 Å, 2 Ga at 2.71 and 2.77 Å and 6 Y (2 at 3.13, 2 at 3.15 and 2 at 3.19 Å)"}, "lowest_mixture_of_other_formulas": [{"formula": "YPdGa", "space_group": "Pnma", "share_of_atoms": 0.545, "formation_energy_eV_per_atom": -0.944, "structure_is_from": "the Materials Project"}, {"formula": "YGa2", "space_group": "P6/mmm", "share_of_atoms": 0.273, "formation_energy_eV_per_atom": -0.773, "structure_is_from": "the Materials Project"}, {"formula": "YGa", "space_group": "Cmcm", "share_of_atoms": 0.182, "formation_energy_eV_per_atom": -0.764, "structure_is_from": "the Materials Project"}], "energy_above_that_mixture_meV_per_atom": 157}, "notes_on_the_results": {"notes": ["DFT reaches this structure both by itself and after a learned potential has taken the relaxation's first steps. No distortion of lower symmetry was looked for, except any that an order of spins or orbitals brings, so the crystal may be unstable against one.", "No lower state came from starting with parallel or opposed spins."]}, "run_times": {"relaxation_and_ground_state": ["The learned potential PET-MAD, first guess at the structure, which DFT may not use (11 atoms): 17 s on 4 vCPUs (Intel Xeon).", "r²SCAN single point, 4 runs (11 atoms): from 12 s (40 k-points, spin-polarised) to 35 s (48 k-points, spin-polarised) on 4 vCPUs, summing to 79 s.", "r²SCAN single point, 9 runs: from 7 s to 18 s (both of those: 11 atoms, 140 k-points, spin-polarised, light settings) on 16 vCPUs, summing to 1.8 min.", "r²SCAN relaxation, 3 runs (11 atoms): from 7 s (72 k-points, 5 steps) to 10 s (168 k-points, 5 steps) on 16 vCPUs (AMD EPYC), summing to 25 s.", "r²SCAN single point with band energies (11 atoms, 192 k-points, bands at 288 k-points): 13 s on 16 vCPUs (AMD EPYC).", "Together these used 45 vCPU-minutes."]}}